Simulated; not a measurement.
{"material": "amorphous Al₀.₇Zr₀.₃O₁.₂N₀.₃ on 4H-SiC", "family": "amorphous insulators on GaN and silicon carbide", "design": {"channel": "4H-SiC", "host": "Al", "guest": "Zr", "share": 0.3, "nitrogen": 0.2}, "what": "one periodic stack of amorphous Al₀.₇Zr₀.₃O₁.₂N₀.₃ and 4H-SiC(0001), with two interfaces", "formula": "Al31Zr13C120H24N15O62Si120", "method": "Quenched from the melt with the learned potential PET-MAD, and partly relaxed in r²SCAN with the channel's inner planes held. The barriers use this stack's line-up, HSE06 edges for the channel, and dielectric-dependent PBE0 edges for the vibrating glass. The channel is two mirrored halves, whose backs are capped with hydrogen and face each other across a gap.", "check_against_measurements": {"summary": "Barriers for holes were compared with 18 photoemission values from three groups, mostly of simple oxides on GaN. A change of insulator within one group's values was 0.63 eV off, against 1.03 eV for predicting no change, but among the metal oxides alone it was hardly better than predicting no change. Barriers for electrons failed the same check (1.6 eV off, no better than no change), and oxynitrides, the interface's own dipole and the other properties are unchecked.", "properties": {"barrier for holes": {"bar": "missed, with an error in a change of 0.63 eV, where 0.5 was allowed and predicting no change gives 1.03", "least_change_taken_as_resolved": "0.65 eV"}}, "failed": {"barrier for electrons": "an error in a change of 1.63 eV, against a bar of 0.50 and 1.60 for predicting no change"}}, "known_limit": "Against 12 measured cases on GaN and SiC, ten of this method's conduction edges were within about 0.8 eV, as often high as low. MgO's was about 3 eV too low, and that of an oxide of Al and Ti 1.5 eV too high. So a change in the barrier for electrons between insulators was no better than predicting none.", "caveats": ["By our own rule, a cell is partly crystallised if its cations' strongest Bragg peak is over half a perfect crystal's. Glassy ones have 0.15 to 0.4 of it, and some lie between.", "The hybrid's gaps of these glasses can miss those of real films by about 2 eV either way. Silica's is 9.9 eV against a measured 8.9 (Afanas'ev and Stesmans, 2000), and MgO's barriers on GaN are 2.3 eV for holes and 0.1 for electrons, against a measured 1.2 and 2.8 (Supardan and colleagues, 2019)."], "against_photoemission": "This very pair wasn't compared. In the check's Al₂O₃ on 4H-SiC, the insulator's conduction edge over the channel's valence edge is 0.82 eV below one group's measured value, and the barrier for holes is 0.71 eV above one group's measured value. Nitrogen moves the valence edge, and this design may miss by another amount.", "quench_ps": 13.8, "partly_crystallised": false, "strongest_bragg_peak_of_the_cations": 0.243, "barriers_ev": {"electrons": 0.498, "holes": 1.544}, "r2scan_gap_at_one_k_point_ev": 1.617, "largest_force_left_ev_angstrom": 0.077, "structure_from_learned_potential": {"lattice_angstrom": [[9.228, 5.328, 0.0], [-9.228, 5.328, 0.0], [0.0, 0.0, 45.185]], "sites_fractional": [["Si", 0.002, 0.5052, 0.6065], ["Si", 0.1725, 0.8382, 0.6075], ["Si", 0.0029, 0.0071, 0.6078], ["Si", 0.1712, 0.3419, 0.6056], ["Si", 0.3322, 0.6705, 0.6066], ["Si", 0.3362, 0.1703, 0.6065], ["Si", 0.5021, 0.5073, 0.6065], ["Si", 0.6694, 0.8391, 0.6066], ["Si", 0.5032, 0.0017, 0.6068], ["Si", 0.6678, 0.3385, 0.6085], ["Si", 0.8337, 0.6713, 0.6061], ["Si", 0.8383, 0.1746, 0.6086], ["C", 0.1667, 0.671, 0.5922], ["C", 0.3375, 0.0044, 0.5929], ["C", 0.1692, 0.1716, 0.5932], ["C", 0.3358, 0.5056, 0.5919], ["C", 0.5019, 0.8362, 0.5925], ["C", 0.5017, 0.338, 0.5934], ["C", 0.6683, 0.6724, 0.5923], ["C", 0.8364, 0.0062, 0.5937], ["C", 0.6696, 0.1711, 0.5942], ["C", 0.8338, 0.5031, 0.5931], ["C", 0.0043, 0.8399, 0.594], ["C", 0.002, 0.3379, 0.5928], ["Si", 0.1664, 0.6674, 0.5508], ["Si", 0.334, 0.0005, 0.551], ["Si", 0.1669, 0.1672, 0.551], ["Si", 0.3337, 0.501, 0.5506], ["Si", 0.5003, 0.8336, 0.5509], ["Si", 0.5004, 0.3341, 0.5512], ["Si", 0.6665, 0.6677, 0.5507], ["Si", 0.8339, 0.0012, 0.5513], ["Si", 0.6673, 0.1675, 0.5516], ["Si", 0.8332, 0.5002, 0.5512], ["Si", 0.001, 0.8347, 0.5514], ["Si", 1.0, 0.3339, 0.5509], ["C", 0.1667, 0.5, 0.537], ["C", 0.3333, 0.8333, 0.537], ["C", 0.1667, 1.0, 0.537], ["C", 0.3333, 0.3333, 0.537], ["C", 0.5, 0.6667, 0.537], ["C", 0.5, 0.1667, 0.537], ["C", 0.6667, 0.5, 0.537], ["C", 0.8333, 0.8333, 0.537], ["C", 0.6667, 1.0, 0.537], ["C", 0.8333, 0.3333, 0.537], ["C", 0.0, 0.6667, 0.537], ["C", 0.0, 0.1667, 0.537], ["Si", 0.1667, 0.5, 0.495], ["Si", 0.3333, 0.8333, 0.495], ["Si", 0.1667, 1.0, 0.495], ["Si", 0.3333, 0.3333, 0.495], ["Si", 0.5, 0.6667, 0.495], ["Si", 0.5, 0.1667, 0.495], ["Si", 0.6667, 0.5, 0.495], ["Si", 0.8333, 0.8333, 0.495], ["Si", 0.6667, 1.0, 0.495], ["Si", 0.8333, 0.3333, 0.495], ["Si", 0.0, 0.6667, 0.495], ["Si", 0.0, 0.1667, 0.495], ["C", 0.1667, 0.6667, 0.4811], ["C", 0.3333, 0.0, 0.4811], ["C", 0.1667, 0.1667, 0.4811], ["C", 0.3333, 0.5, 0.4811], ["C", 0.5, 0.8333, 0.4811], ["C", 0.5, 0.3333, 0.4811], ["C", 0.6667, 0.6667, 0.4811], ["C", 0.8333, 0.0, 0.4811], ["C", 0.6667, 0.1667, 0.4811], ["C", 0.8333, 0.5, 0.4811], ["C", 0.0, 0.8333, 0.4811], ["C", 0.0, 0.3333, 0.4811], ["Si", 0.1667, 0.6667, 0.4393], ["Si", 0.3333, 0.0, 0.4393], ["Si", 0.1667, 0.1667, 0.4393], ["Si", 0.3333, 0.5, 0.4393], ["Si", 0.5, 0.8333, 0.4393], ["Si", 0.5, 0.3333, 0.4393], ["Si", 0.6667, 0.6667, 0.4393], ["Si", 0.8333, 0.0, 0.4393], ["Si", 0.6667, 0.1667, 0.4393], ["Si", 0.8333, 0.5, 0.4393], ["Si", 0.0, 0.8333, 0.4393], ["Si", 0.0, 0.3333, 0.4393], ["C", 1.0, 0.5, 0.4255], ["C", 0.1667, 0.8333, 0.4255], ["C", 0.0, 0.0, 0.4255], ["C", 0.1667, 0.3333, 0.4255], ["C", 0.3333, 0.6667, 0.4255], ["C", 0.3333, 0.1667, 0.4255], ["C", 0.5, 0.5, 0.4255], ["C", 0.6667, 0.8333, 0.4255], ["C", 0.5, 1.0, 0.4255], ["C", 0.6667, 0.3333, 0.4255], ["C", 0.8333, 0.6667, 0.4255], ["C", 0.8333, 0.1667, 0.4255], ["Si", 1.0, 0.5, 0.3836], ["Si", 0.1667, 0.8333, 0.3836], ["Si", 0.0, 0.0, 0.3836], ["Si", 0.1667, 0.3333, 0.3836], ["Si", 0.3333, 0.6667, 0.3836], ["Si", 0.3333, 0.1667, 0.3836], ["Si", 0.5, 0.5, 0.3836], ["Si", 0.6667, 0.8333, 0.3836], ["Si", 0.5, 1.0, 0.3836], ["Si", 0.6667, 0.3333, 0.3836], ["Si", 0.8333, 0.6667, 0.3836], ["Si", 0.8333, 0.1667, 0.3836], ["C", 0.1667, 0.6667, 0.3696], ["C", 0.3333, 0.0, 0.3696], ["C", 0.1667, 0.1667, 0.3696], ["C", 0.3333, 0.5, 0.3696], ["C", 0.5, 0.8333, 0.3696], ["C", 0.5, 0.3333, 0.3696], ["C", 0.6667, 0.6667, 0.3696], ["C", 0.8333, 0.0, 0.3696], ["C", 0.6667, 0.1667, 0.3696], ["C", 0.8333, 0.5, 0.3696], ["C", 0.0, 0.8333, 0.3696], ["C", 0.0, 0.3333, 0.3696], ["H", 0.1667, 0.6667, 0.346], ["H", 0.3333, 0.0, 0.346], ["H", 0.1667, 0.1667, 0.346], ["H", 0.3333, 0.5, 0.346], ["H", 0.5, 0.8333, 0.346], ["H", 0.5, 0.3333, 0.346], ["H", 0.6667, 0.6667, 0.346], ["H", 0.8333, 0.0, 0.346], ["H", 0.6667, 0.1667, 0.346], ["H", 0.8333, 0.5, 0.346], ["H", 0.0, 0.8333, 0.346], ["H", 0.0, 0.3333, 0.346], ["Si", 0.9983, 0.5009, 0.0069], ["Si", 0.1694, 0.8428, 0.9992], ["Si", 0.0008, 0.0038, 0.9986], ["Si", 0.1688, 0.3353, 0.0006], ["Si", 0.3351, 0.6657, 0.9994], ["Si", 0.3284, 0.166, 0.9974], ["Si", 0.498, 0.4998, 0.9992], ["Si", 0.6654, 0.8347, 0.0007], ["Si", 0.4998, 0.0016, 0.9997], ["Si", 0.657, 0.3286, 0.9995], ["Si", 0.8366, 0.6722, 0.9983], ["Si", 0.829, 0.1707, 0.9989], ["C", 0.1666, 0.6704, 0.0121], ["C", 0.3332, 0.0028, 0.0138], ["C", 0.1655, 0.1682, 0.0138], ["C", 0.3331, 0.5012, 0.0143], ["C", 0.4969, 0.8331, 0.0143], ["C", 0.4953, 0.3326, 0.0135], ["C", 0.6675, 0.6664, 0.013], ["C", 0.834, 0.0046, 0.0128], ["C", 0.6648, 0.1683, 0.0145], ["C", 0.8293, 0.4993, 0.0123], ["C", 0.0009, 0.8367, 0.0134], ["C", 0.0003, 0.3347, 0.0138], ["Si", 0.1676, 0.6683, 0.0559], ["Si", 0.3333, 0.0012, 0.0554], ["Si", 0.167, 0.1667, 0.0554], ["Si", 0.3342, 0.5002, 0.0558], ["Si", 0.4995, 0.8333, 0.0556], ["Si", 0.4984, 0.3323, 0.0552], ["Si", 0.6669, 0.6666, 0.0552], ["Si", 0.8335, 0.0009, 0.0551], ["Si", 0.6657, 0.1663, 0.0557], ["Si", 0.8318, 0.4997, 0.0559], ["Si", 0.0003, 0.8348, 0.0553], ["Si", 0.9998, 0.3326, 0.0564], ["C", 0.1667, 0.5, 0.0695], ["C", 0.3333, 0.8333, 0.0695], ["C", 0.1667, 1.0, 0.0695], ["C", 0.3333, 0.3333, 0.0695], ["C", 0.5, 0.6667, 0.0695], ["C", 0.5, 0.1667, 0.0695], ["C", 0.6667, 0.5, 0.0695], ["C", 0.8333, 0.8333, 0.0695], ["C", 0.6667, 1.0, 0.0695], ["C", 0.8333, 0.3333, 0.0695], ["C", 0.0, 0.6667, 0.0695], ["C", 0.0, 0.1667, 0.0695], ["Si", 0.1667, 0.5, 0.1114], ["Si", 0.3333, 0.8333, 0.1114], ["Si", 0.1667, 1.0, 0.1114], ["Si", 0.3333, 0.3333, 0.1114], ["Si", 0.5, 0.6667, 0.1114], ["Si", 0.5, 0.1667, 0.1114], ["Si", 0.6667, 0.5, 0.1114], ["Si", 0.8333, 0.8333, 0.1114], ["Si", 0.6667, 1.0, 0.1114], ["Si", 0.8333, 0.3333, 0.1114], ["Si", 0.0, 0.6667, 0.1114], ["Si", 0.0, 0.1667, 0.1114], ["C", 0.1667, 0.6667, 0.1254], ["C", 0.3333, 0.0, 0.1254], ["C", 0.1667, 0.1667, 0.1254], ["C", 0.3333, 0.5, 0.1254], ["C", 0.5, 0.8333, 0.1254], ["C", 0.5, 0.3333, 0.1254], ["C", 0.6667, 0.6667, 0.1254], ["C", 0.8333, 0.0, 0.1254], ["C", 0.6667, 0.1667, 0.1254], ["C", 0.8333, 0.5, 0.1254], ["C", 0.0, 0.8333, 0.1254], ["C", 0.0, 0.3333, 0.1254], ["Si", 0.1667, 0.6667, 0.1672], ["Si", 0.3333, 0.0, 0.1672], ["Si", 0.1667, 0.1667, 0.1672], ["Si", 0.3333, 0.5, 0.1672], ["Si", 0.5, 0.8333, 0.1672], ["Si", 0.5, 0.3333, 0.1672], ["Si", 0.6667, 0.6667, 0.1672], ["Si", 0.8333, 0.0, 0.1672], ["Si", 0.6667, 0.1667, 0.1672], ["Si", 0.8333, 0.5, 0.1672], ["Si", 0.0, 0.8333, 0.1672], ["Si", 0.0, 0.3333, 0.1672], ["C", 1.0, 0.5, 0.181], ["C", 0.1667, 0.8333, 0.181], ["C", 0.0, 0.0, 0.181], ["C", 0.1667, 0.3333, 0.181], ["C", 0.3333, 0.6667, 0.181], ["C", 0.3333, 0.1667, 0.181], ["C", 0.5, 0.5, 0.181], ["C", 0.6667, 0.8333, 0.181], ["C", 0.5, 1.0, 0.181], ["C", 0.6667, 0.3333, 0.181], ["C", 0.8333, 0.6667, 0.181], ["C", 0.8333, 0.1667, 0.181], ["Si", 1.0, 0.5, 0.2229], ["Si", 0.1667, 0.8333, 0.2229], ["Si", 0.0, 0.0, 0.2229], ["Si", 0.1667, 0.3333, 0.2229], ["Si", 0.3333, 0.6667, 0.2229], ["Si", 0.3333, 0.1667, 0.2229], ["Si", 0.5, 0.5, 0.2229], ["Si", 0.6667, 0.8333, 0.2229], ["Si", 0.5, 1.0, 0.2229], ["Si", 0.6667, 0.3333, 0.2229], ["Si", 0.8333, 0.6667, 0.2229], ["Si", 0.8333, 0.1667, 0.2229], ["C", 0.1667, 0.6667, 0.2369], ["C", 0.3333, 0.0, 0.2369], ["C", 0.1667, 0.1667, 0.2369], ["C", 0.3333, 0.5, 0.2369], ["C", 0.5, 0.8333, 0.2369], ["C", 0.5, 0.3333, 0.2369], ["C", 0.6667, 0.6667, 0.2369], ["C", 0.8333, 0.0, 0.2369], ["C", 0.6667, 0.1667, 0.2369], ["C", 0.8333, 0.5, 0.2369], ["C", 0.0, 0.8333, 0.2369], ["C", 0.0, 0.3333, 0.2369], ["H", 0.1667, 0.6667, 0.2605], ["H", 0.3333, 0.0, 0.2605], ["H", 0.1667, 0.1667, 0.2605], ["H", 0.3333, 0.5, 0.2605], ["H", 0.5, 0.8333, 0.2605], ["H", 0.5, 0.3333, 0.2605], ["H", 0.6667, 0.6667, 0.2605], ["H", 0.8333, 0.0, 0.2605], ["H", 0.6667, 0.1667, 0.2605], ["H", 0.8333, 0.5, 0.2605], ["H", 0.0, 0.8333, 0.2605], ["H", 0.0, 0.3333, 0.2605], ["Al", 0.433, 0.3595, 0.8083], ["Al", 0.1883, 0.7571, 0.8318], ["O", 0.6605, 0.0602, 0.9142], ["N", 0.1142, 0.9857, 0.7632], ["O", 0.4984, 0.5168, 0.6422], ["O", 0.1684, 0.3346, 0.9643], ["O", 0.4843, 0.4872, 0.9632], ["O", 0.8476, 0.3692, 0.6941], ["O", 0.5524, 0.6422, 0.8568], ["O", 0.2004, 0.291, 0.7469], ["N", 0.3147, 0.1562, 0.959], ["Al", 0.2869, 0.4886, 0.9361], ["O", 0.2852, 0.1861, 0.8018], ["Zr", 0.7466, 0.0065, 0.84], ["N", 0.0122, 0.2053, 0.6905], ["O", 0.6563, 0.8327, 0.9654], ["Al", 0.9153, 0.7283, 0.7989], ["O", 0.855, 0.1893, 0.6452], ["O", 0.0201, 0.702, 0.6867], ["O", 0.36, 0.8849, 0.9108], ["O", 0.8349, 0.6437, 0.8575], ["O", 0.0168, 0.01, 0.9625], ["Al", 0.778, 0.0878, 0.7606], ["O", 0.4731, 0.663, 0.6887], ["O", 0.1332, 0.7949, 0.865], ["Al", 0.6543, 0.7864, 0.7875], ["O", 0.9904, 0.1336, 0.9135], ["Al", 0.8739, 0.9459, 0.9022], ["Zr", 0.6667, 0.5579, 0.7457], ["N", 0.4009, 0.6438, 0.9097], ["Zr", 0.0411, 0.8114, 0.7268], ["Zr", 0.4813, 0.8206, 0.7246], ["Al", 0.5659, 0.6483, 0.896], ["O", 0.8212, 0.6731, 0.6413], ["O", 0.641, 0.9413, 0.6941], ["Al", 0.4225, 0.6557, 0.8335], ["O", 0.9856, 0.4962, 0.8765], ["O", 0.3198, 0.76, 0.7611], ["Al", 0.0267, 0.2301, 0.7302], ["Zr", 0.9335, 0.294, 0.897], ["N", 0.0038, 0.6133, 0.7418], ["N", 0.505, 0.0099, 0.9621], ["O", 0.0301, 0.8855, 0.8223], ["O", 0.043, 0.6566, 0.9231], ["O", 0.8748, 0.1975, 0.8575], ["O", 0.5421, 0.1829, 0.6978], ["Al", 0.4442, 0.8998, 0.7867], ["O", 0.7003, 0.3655, 0.7452], ["O", 0.0056, 0.0259, 0.6446], ["N", 0.3397, 0.8303, 0.6945], ["O", 0.2731, 0.6649, 0.8482], ["Zr", 0.339, 0.507, 0.7668], ["O", 0.1805, 0.3534, 0.6424], ["Al", 0.664, 0.5778, 0.8412], ["O", 0.1921, 0.8403, 0.6437], ["Zr", 0.1883, 0.1894, 0.6726], ["Zr", 0.2011, 0.6558, 0.8946], ["O", 0.4989, 0.9855, 0.6436], ["O", 0.3066, 0.9163, 0.8086], ["O", 0.9023, 0.2753, 0.7479], ["Al", 0.9276, 0.9514, 0.7658], ["O", 0.2021, 0.0361, 0.6967], ["O", 0.5659, 0.3972, 0.833], ["O", 0.8905, 0.0416, 0.7367], ["Al", 0.9781, 0.353, 0.6696], ["O", 0.1792, 0.8617, 0.9622], ["Zr", 0.5283, 0.8409, 0.9346], ["N", 0.8095, 0.9862, 0.7916], ["O", 0.4744, 0.4079, 0.7693], ["N", 0.9615, 0.8373, 0.905], ["N", 0.6803, 0.5267, 0.6972], ["N", 0.8561, 0.75, 0.7595], ["O", 0.6393, 0.3188, 0.9631], ["O", 0.3439, 0.3887, 0.688], ["O", 0.3967, 0.1329, 0.7508], ["O", 0.6694, 0.8544, 0.6435], ["Al", 0.0127, 0.7964, 0.9402], ["O", 0.6634, 0.3401, 0.6443], ["Al", 0.1282, 0.6316, 0.7702], ["Zr", 0.8397, 0.9952, 0.6782], ["O", 0.8255, 0.1981, 0.9638], ["Al", 0.677, 0.187, 0.9431], ["Al", 0.5156, 0.0395, 0.8908], ["O", 0.3337, 0.6523, 0.9633], ["Al", 0.2927, 0.5154, 0.6678], ["N", 0.5831, 0.0217, 0.7551], ["Al", 0.4991, 0.8228, 0.6626], ["Al", 0.1611, 0.6761, 0.668], ["Al", 0.2696, 0.1767, 0.7593], ["Al", 0.8821, 0.4221, 0.7326], ["O", 0.2977, 0.3305, 0.9194], ["N", 0.5497, 0.6808, 0.7516], ["O", 0.7249, 0.678, 0.8074], ["Al", 0.1427, 0.1775, 0.9412], ["O", 0.8616, 0.6821, 0.9629], ["O", 0.1547, 0.4883, 0.7769], ["Zr", 0.4843, 0.3431, 0.9317], ["N", 0.5264, 0.8146, 0.81], ["O", 0.0103, 0.5059, 0.6429], ["O", 0.7849, 0.3438, 0.9151], ["Zr", 0.3605, 0.0108, 0.6752], ["Al", 0.8505, 0.6803, 0.6778], ["Al", 0.9807, 0.8332, 0.8633], ["O", 0.4722, 0.1569, 0.9122], ["O", 0.1437, 0.5077, 0.6873], ["Al", 0.3527, 0.0108, 0.9422], ["O", 0.6273, 0.5202, 0.9045], ["N", 0.328, 0.6738, 0.6442], ["Al", 0.1921, 0.9942, 0.801], ["O", 0.3746, 0.4943, 0.8114], ["O", 0.3273, 0.1582, 0.6432], ["O", 0.5717, 0.0074, 0.8572], ["O", 0.0512, 0.6691, 0.8029], ["O", 0.8631, 0.9308, 0.8615], ["Al", 0.5613, 0.1772, 0.7381], ["Zr", 0.8592, 0.5563, 0.8983], ["Al", 0.5265, 0.53, 0.6801], ["O", 0.1262, 0.4516, 0.9151], ["O", 0.8799, 0.8409, 0.6966], ["O", 0.6849, 0.828, 0.9079], ["Al", 0.6799, 0.3512, 0.6823]]}, "structure_after_r2scan": {"lattice_angstrom": [[9.228, 5.328, 0.0], [-9.228, 5.328, 0.0], [0.0, 0.0, 45.185]], "sites_fractional": [["Si", 0.0011, 0.5011, 0.6063], ["Si", 0.1707, 0.8335, 0.6073], ["Si", 0.001, 0.0024, 0.6075], ["Si", 0.1697, 0.3371, 0.6053], ["Si", 0.3314, 0.6664, 0.6063], ["Si", 0.335, 0.1659, 0.6064], ["Si", 0.5005, 0.5031, 0.6063], ["Si", 0.6684, 0.8354, 0.6062], ["Si", 0.5021, 0.9981, 0.6067], ["Si", 0.6669, 0.3345, 0.6083], ["Si", 0.8323, 0.6672, 0.606], ["Si", 0.8374, 0.171, 0.6082], ["C", 0.1659, 0.6673, 0.5922], ["C", 0.3361, 0.0006, 0.593], ["C", 0.1681, 0.1677, 0.5932], ["C", 0.3346, 0.5016, 0.5918], ["C", 0.5009, 0.8331, 0.5924], ["C", 0.5009, 0.3346, 0.5936], ["C", 0.6672, 0.6687, 0.5923], ["C", 0.8353, 0.0027, 0.5935], ["C", 0.6684, 0.1677, 0.5942], ["C", 0.8332, 0.4998, 0.5932], ["C", 0.0028, 0.8358, 0.594], ["C", 0.0013, 0.3346, 0.5926], ["Si", 0.1662, 0.6667, 0.5508], ["Si", 0.3339, 0.9998, 0.551], ["Si", 0.1668, 0.1666, 0.551], ["Si", 0.3335, 0.5004, 0.5506], ["Si", 0.5, 0.8331, 0.5508], ["Si", 0.5002, 0.3335, 0.5513], ["Si", 0.6663, 0.667, 0.5507], ["Si", 0.8337, 0.0006, 0.5512], ["Si", 0.6671, 0.1668, 0.5516], ["Si", 0.8331, 0.4996, 0.5512], ["Si", 0.0008, 0.8339, 0.5514], ["Si", 0.9999, 0.3334, 0.5509], ["C", 0.1667, 0.5, 0.537], ["C", 0.3333, 0.8333, 0.537], ["C", 0.1667, 1.0, 0.537], ["C", 0.3333, 0.3333, 0.537], ["C", 0.5, 0.6667, 0.537], ["C", 0.5, 0.1667, 0.537], ["C", 0.6667, 0.5, 0.537], ["C", 0.8333, 0.8333, 0.537], ["C", 0.6667, 1.0, 0.537], ["C", 0.8333, 0.3333, 0.537], ["C", 0.0, 0.6667, 0.537], ["C", 0.0, 0.1667, 0.537], ["Si", 0.1667, 0.5, 0.495], ["Si", 0.3333, 0.8333, 0.495], ["Si", 0.1667, 1.0, 0.495], ["Si", 0.3333, 0.3333, 0.495], ["Si", 0.5, 0.6667, 0.495], ["Si", 0.5, 0.1667, 0.495], ["Si", 0.6667, 0.5, 0.495], ["Si", 0.8333, 0.8333, 0.495], ["Si", 0.6667, 1.0, 0.495], ["Si", 0.8333, 0.3333, 0.495], ["Si", 0.0, 0.6667, 0.495], ["Si", 0.0, 0.1667, 0.495], ["C", 0.1667, 0.6667, 0.4811], ["C", 0.3333, 0.0, 0.4811], ["C", 0.1667, 0.1667, 0.4811], ["C", 0.3333, 0.5, 0.4811], ["C", 0.5, 0.8333, 0.4811], ["C", 0.5, 0.3333, 0.4811], ["C", 0.6667, 0.6667, 0.4811], ["C", 0.8333, 0.0, 0.4811], ["C", 0.6667, 0.1667, 0.4811], ["C", 0.8333, 0.5, 0.4811], ["C", 0.0, 0.8333, 0.4811], ["C", 0.0, 0.3333, 0.4811], ["Si", 0.1667, 0.6667, 0.4393], ["Si", 0.3333, 0.0, 0.4393], ["Si", 0.1667, 0.1667, 0.4393], ["Si", 0.3333, 0.5, 0.4393], ["Si", 0.5, 0.8333, 0.4393], ["Si", 0.5, 0.3333, 0.4393], ["Si", 0.6667, 0.6667, 0.4393], ["Si", 0.8333, 0.0, 0.4393], ["Si", 0.6667, 0.1667, 0.4393], ["Si", 0.8333, 0.5, 0.4393], ["Si", 0.0, 0.8333, 0.4393], ["Si", 0.0, 0.3333, 0.4393], ["C", 1.0, 0.5, 0.4255], ["C", 0.1667, 0.8333, 0.4255], ["C", 0.0, 0.0, 0.4255], ["C", 0.1667, 0.3333, 0.4255], ["C", 0.3333, 0.6667, 0.4255], ["C", 0.3333, 0.1667, 0.4255], ["C", 0.5, 0.5, 0.4255], ["C", 0.6667, 0.8333, 0.4255], ["C", 0.5, 1.0, 0.4255], ["C", 0.6667, 0.3333, 0.4255], ["C", 0.8333, 0.6667, 0.4255], ["C", 0.8333, 0.1667, 0.4255], ["Si", 1.0, 0.5, 0.3836], ["Si", 0.1667, 0.8333, 0.3836], ["Si", 0.0, 0.0, 0.3836], ["Si", 0.1667, 0.3333, 0.3836], ["Si", 0.3333, 0.6667, 0.3836], ["Si", 0.3333, 0.1667, 0.3836], ["Si", 0.5, 0.5, 0.3836], ["Si", 0.6667, 0.8333, 0.3836], ["Si", 0.5, 1.0, 0.3836], ["Si", 0.6667, 0.3333, 0.3836], ["Si", 0.8333, 0.6667, 0.3836], ["Si", 0.8333, 0.1667, 0.3836], ["C", 0.1667, 0.6667, 0.3696], ["C", 0.3333, 0.0, 0.3696], ["C", 0.1667, 0.1667, 0.3696], ["C", 0.3333, 0.5, 0.3696], ["C", 0.5, 0.8333, 0.3696], ["C", 0.5, 0.3333, 0.3696], ["C", 0.6667, 0.6667, 0.3696], ["C", 0.8333, 0.0, 0.3696], ["C", 0.6667, 0.1667, 0.3696], ["C", 0.8333, 0.5, 0.3696], ["C", 0.0, 0.8333, 0.3696], ["C", 0.0, 0.3333, 0.3696], ["H", 0.1667, 0.6667, 0.346], ["H", 0.3333, 0.0, 0.346], ["H", 0.1667, 0.1667, 0.346], ["H", 0.3333, 0.5, 0.346], ["H", 0.5, 0.8333, 0.346], ["H", 0.5, 0.3333, 0.346], ["H", 0.6667, 0.6667, 0.346], ["H", 0.8333, 0.0, 0.346], ["H", 0.6667, 0.1667, 0.346], ["H", 0.8333, 0.5, 0.346], ["H", 0.0, 0.8333, 0.346], ["H", 0.0, 0.3333, 0.346], ["Si", 0.9977, 0.498, 0.0066], ["Si", 0.1678, 0.8384, 0.9992], ["Si", 0.9997, 0.0012, 0.9989], ["Si", 0.1678, 0.3317, 0.0007], ["Si", 0.3343, 0.6623, 0.9992], ["Si", 0.3275, 0.1615, 0.9974], ["Si", 0.4967, 0.4964, 0.9988], ["Si", 0.6653, 0.8319, 0.0005], ["Si", 0.4996, 0.9979, 0.9995], ["Si", 0.6575, 0.3259, 0.9995], ["Si", 0.8366, 0.669, 0.9984], ["Si", 0.8288, 0.1673, 0.999], ["C", 0.1662, 0.6675, 0.0122], ["C", 0.3327, 0.9992, 0.0136], ["C", 0.1654, 0.1656, 0.0139], ["C", 0.3325, 0.4982, 0.0142], ["C", 0.497, 0.8302, 0.0141], ["C", 0.4954, 0.3301, 0.0132], ["C", 0.6668, 0.6635, 0.0127], ["C", 0.833, 0.0015, 0.013], ["C", 0.6644, 0.1655, 0.0144], ["C", 0.8288, 0.4965, 0.0126], ["C", 0.0004, 0.8342, 0.0135], ["C", 0.9997, 0.332, 0.0137], ["Si", 0.1673, 0.6676, 0.0559], ["Si", 0.3331, 0.0005, 0.0552], ["Si", 0.1672, 0.1663, 0.0554], ["Si", 0.3341, 0.4997, 0.0556], ["Si", 0.4994, 0.8327, 0.0555], ["Si", 0.4983, 0.3319, 0.0551], ["Si", 0.6667, 0.6659, 0.055], ["Si", 0.8332, 0.0004, 0.0551], ["Si", 0.6655, 0.1657, 0.0556], ["Si", 0.8316, 0.499, 0.0559], ["Si", 0.0002, 0.8344, 0.0552], ["Si", 0.9997, 0.3323, 0.0563], ["C", 0.1667, 0.5, 0.0695], ["C", 0.3333, 0.8333, 0.0695], ["C", 0.1667, 1.0, 0.0695], ["C", 0.3333, 0.3333, 0.0695], ["C", 0.5, 0.6667, 0.0695], ["C", 0.5, 0.1667, 0.0695], ["C", 0.6667, 0.5, 0.0695], ["C", 0.8333, 0.8333, 0.0695], ["C", 0.6667, 1.0, 0.0695], ["C", 0.8333, 0.3333, 0.0695], ["C", 0.0, 0.6667, 0.0695], ["C", 0.0, 0.1667, 0.0695], ["Si", 0.1667, 0.5, 0.1114], ["Si", 0.3333, 0.8333, 0.1114], ["Si", 0.1667, 1.0, 0.1114], ["Si", 0.3333, 0.3333, 0.1114], ["Si", 0.5, 0.6667, 0.1114], ["Si", 0.5, 0.1667, 0.1114], ["Si", 0.6667, 0.5, 0.1114], ["Si", 0.8333, 0.8333, 0.1114], ["Si", 0.6667, 1.0, 0.1114], ["Si", 0.8333, 0.3333, 0.1114], ["Si", 0.0, 0.6667, 0.1114], ["Si", 0.0, 0.1667, 0.1114], ["C", 0.1667, 0.6667, 0.1254], ["C", 0.3333, 0.0, 0.1254], ["C", 0.1667, 0.1667, 0.1254], ["C", 0.3333, 0.5, 0.1254], ["C", 0.5, 0.8333, 0.1254], ["C", 0.5, 0.3333, 0.1254], ["C", 0.6667, 0.6667, 0.1254], ["C", 0.8333, 0.0, 0.1254], ["C", 0.6667, 0.1667, 0.1254], ["C", 0.8333, 0.5, 0.1254], ["C", 0.0, 0.8333, 0.1254], ["C", 0.0, 0.3333, 0.1254], ["Si", 0.1667, 0.6667, 0.1672], ["Si", 0.3333, 0.0, 0.1672], ["Si", 0.1667, 0.1667, 0.1672], ["Si", 0.3333, 0.5, 0.1672], ["Si", 0.5, 0.8333, 0.1672], ["Si", 0.5, 0.3333, 0.1672], ["Si", 0.6667, 0.6667, 0.1672], ["Si", 0.8333, 0.0, 0.1672], ["Si", 0.6667, 0.1667, 0.1672], ["Si", 0.8333, 0.5, 0.1672], ["Si", 0.0, 0.8333, 0.1672], ["Si", 0.0, 0.3333, 0.1672], ["C", 1.0, 0.5, 0.181], ["C", 0.1667, 0.8333, 0.181], ["C", 0.0, 0.0, 0.181], ["C", 0.1667, 0.3333, 0.181], ["C", 0.3333, 0.6667, 0.181], ["C", 0.3333, 0.1667, 0.181], ["C", 0.5, 0.5, 0.181], ["C", 0.6667, 0.8333, 0.181], ["C", 0.5, 1.0, 0.181], ["C", 0.6667, 0.3333, 0.181], ["C", 0.8333, 0.6667, 0.181], ["C", 0.8333, 0.1667, 0.181], ["Si", 1.0, 0.5, 0.2229], ["Si", 0.1667, 0.8333, 0.2229], ["Si", 0.0, 0.0, 0.2229], ["Si", 0.1667, 0.3333, 0.2229], ["Si", 0.3333, 0.6667, 0.2229], ["Si", 0.3333, 0.1667, 0.2229], ["Si", 0.5, 0.5, 0.2229], ["Si", 0.6667, 0.8333, 0.2229], ["Si", 0.5, 1.0, 0.2229], ["Si", 0.6667, 0.3333, 0.2229], ["Si", 0.8333, 0.6667, 0.2229], ["Si", 0.8333, 0.1667, 0.2229], ["C", 0.1667, 0.6667, 0.2369], ["C", 0.3333, 0.0, 0.2369], ["C", 0.1667, 0.1667, 0.2369], ["C", 0.3333, 0.5, 0.2369], ["C", 0.5, 0.8333, 0.2369], ["C", 0.5, 0.3333, 0.2369], ["C", 0.6667, 0.6667, 0.2369], ["C", 0.8333, 0.0, 0.2369], ["C", 0.6667, 0.1667, 0.2369], ["C", 0.8333, 0.5, 0.2369], ["C", 0.0, 0.8333, 0.2369], ["C", 0.0, 0.3333, 0.2369], ["H", 0.1667, 0.6667, 0.2605], ["H", 0.3333, 0.0, 0.2605], ["H", 0.1667, 0.1667, 0.2605], ["H", 0.3333, 0.5, 0.2605], ["H", 0.5, 0.8333, 0.2605], ["H", 0.5, 0.3333, 0.2605], ["H", 0.6667, 0.6667, 0.2605], ["H", 0.8333, 0.0, 0.2605], ["H", 0.6667, 0.1667, 0.2605], ["H", 0.8333, 0.5, 0.2605], ["H", 0.0, 0.8333, 0.2605], ["H", 0.0, 0.3333, 0.2605], ["Al", 0.4264, 0.3333, 0.8089], ["Al", 0.1804, 0.7316, 0.8318], ["O", 0.6593, 0.0491, 0.9141], ["N", 0.1093, 0.9623, 0.7631], ["O", 0.4918, 0.5105, 0.6422], ["O", 0.1684, 0.3284, 0.9643], ["O", 0.4786, 0.4796, 0.9626], ["O", 0.8459, 0.3551, 0.694], ["O", 0.5496, 0.623, 0.857], ["O", 0.1948, 0.2674, 0.747], ["N", 0.3139, 0.1478, 0.959], ["Al", 0.2879, 0.4773, 0.9365], ["O", 0.2801, 0.1599, 0.8019], ["Zr", 0.7419, 0.9847, 0.8404], ["N", 0.0066, 0.1909, 0.6907], ["O", 0.6577, 0.8288, 0.9652], ["Al", 0.9076, 0.7014, 0.7989], ["O", 0.8551, 0.1842, 0.6447], ["O", 0.0178, 0.6891, 0.6866], ["O", 0.3573, 0.8717, 0.9109], ["O", 0.8294, 0.6226, 0.8576], ["O", 0.0152, 0.0097, 0.963], ["Al", 0.7722, 0.0648, 0.7612], ["O", 0.4718, 0.6514, 0.6887], ["O", 0.126, 0.771, 0.8649], ["Al", 0.647, 0.7604, 0.7877], ["O", 0.9906, 0.1196, 0.9129], ["Al", 0.8741, 0.9301, 0.9024], ["Zr", 0.6594, 0.5361, 0.7455], ["N", 0.4004, 0.6309, 0.9097], ["Zr", 0.0357, 0.7875, 0.7274], ["Zr", 0.4749, 0.8011, 0.7238], ["Al", 0.5653, 0.635, 0.8961], ["O", 0.8181, 0.6666, 0.6412], ["O", 0.6377, 0.9289, 0.6941], ["Al", 0.416, 0.6313, 0.8338], ["O", 0.9806, 0.4757, 0.8763], ["O", 0.3142, 0.7375, 0.7605], ["Al", 0.0207, 0.2082, 0.7307], ["Zr", 0.9299, 0.2761, 0.8969], ["N", 0.0018, 0.5917, 0.7413], ["N", 0.5046, 0.0031, 0.9619], ["O", 0.0229, 0.8594, 0.8219], ["O", 0.0397, 0.636, 0.9234], ["O", 0.8689, 0.1758, 0.8579], ["O", 0.5405, 0.1687, 0.6976], ["Al", 0.4381, 0.8757, 0.7864], ["O", 0.6947, 0.3453, 0.7452], ["O", 0.0025, 0.0172, 0.6444], ["N", 0.3385, 0.8192, 0.6942], ["O", 0.2668, 0.6413, 0.8484], ["Zr", 0.3348, 0.4831, 0.7677], ["O", 0.1771, 0.3453, 0.6422], ["Al", 0.6573, 0.5535, 0.8415], ["O", 0.1893, 0.8313, 0.6437], ["Zr", 0.1844, 0.1795, 0.6724], ["Zr", 0.1989, 0.6386, 0.8946], ["O", 0.4966, 0.979, 0.6436], ["O", 0.2983, 0.8891, 0.8084], ["O", 0.8951, 0.2532, 0.7482], ["Al", 0.9228, 0.9285, 0.7663], ["O", 0.1989, 0.0263, 0.6961], ["O", 0.5593, 0.3724, 0.8338], ["O", 0.8869, 0.021, 0.7377], ["Al", 0.9786, 0.3421, 0.6693], ["O", 0.177, 0.8527, 0.9619], ["Zr", 0.5267, 0.8297, 0.9347], ["N", 0.8012, 0.9601, 0.7921], ["O", 0.4658, 0.3808, 0.7697], ["N", 0.9612, 0.8208, 0.9049], ["N", 0.6785, 0.5121, 0.6971], ["N", 0.8507, 0.7259, 0.7595], ["O", 0.6384, 0.3112, 0.9629], ["O", 0.3424, 0.3777, 0.6877], ["O", 0.3905, 0.1086, 0.7498], ["O", 0.6667, 0.8477, 0.6431], ["Al", 0.0118, 0.7762, 0.9396], ["O", 0.6619, 0.3332, 0.6441], ["Al", 0.1243, 0.6083, 0.7701], ["Zr", 0.8366, 0.9811, 0.6778], ["O", 0.825, 0.1909, 0.9637], ["Al", 0.6747, 0.1752, 0.9433], ["Al", 0.5128, 0.0248, 0.8907], ["O", 0.3341, 0.6481, 0.9631], ["Al", 0.2948, 0.5069, 0.6667], ["N", 0.5776, 0.9996, 0.7555], ["Al", 0.4982, 0.8167, 0.6623], ["Al", 0.1582, 0.6634, 0.667], ["Al", 0.2658, 0.1543, 0.7593], ["Al", 0.8766, 0.4002, 0.7327], ["O", 0.2958, 0.318, 0.9192], ["N", 0.5429, 0.6543, 0.7518], ["O", 0.7172, 0.6496, 0.8073], ["Al", 0.1416, 0.1687, 0.9415], ["O", 0.8627, 0.6739, 0.9631], ["O", 0.1495, 0.4644, 0.7769], ["Zr", 0.4818, 0.3307, 0.9319], ["N", 0.5163, 0.7862, 0.8093], ["O", 0.0101, 0.4999, 0.6428], ["O", 0.7821, 0.3284, 0.915], ["Zr", 0.3551, 0.9997, 0.675], ["Al", 0.8482, 0.6683, 0.6776], ["Al", 0.976, 0.8129, 0.8631], ["O", 0.4688, 0.144, 0.9117], ["O", 0.1443, 0.4968, 0.6864], ["Al", 0.3506, 0.0009, 0.9421], ["O", 0.626, 0.5067, 0.9048], ["N", 0.3274, 0.6672, 0.644], ["Al", 0.1856, 0.9688, 0.8008], ["O", 0.3688, 0.4685, 0.8122], ["O", 0.3256, 0.1506, 0.6432], ["O", 0.5661, 0.9868, 0.8573], ["O", 0.0436, 0.6424, 0.8028], ["O", 0.8624, 0.9119, 0.8614], ["Al", 0.5566, 0.1553, 0.7379], ["Zr", 0.8566, 0.5379, 0.8981], ["Al", 0.5251, 0.5178, 0.6799], ["O", 0.1259, 0.437, 0.9148], ["O", 0.8754, 0.8267, 0.6964], ["O", 0.6834, 0.8157, 0.9075], ["Al", 0.678, 0.3364, 0.682]]}, "definitions": "The barrier for holes is the channel's valence edge less the insulator's, and that for electrons is the insulator's conduction edge less the channel's. By our own rule, the glass's valence edge passes over one filled level for every 20 anions, which in oxides usually puts it 0.2 to 0.7 eV under the highest, and with nitrogen can put it further. Its conduction edge passes over up to as many empty levels that are spread over fewer than ten atoms.", "run_times": ["r²SCAN and HSE06 on the channel's crystal (8 atoms): 8 s on 16 vCPUs (Intel Xeon).", "melt, quench and vibrations of the glass with PET-MAD, 6 runs (115 atoms): 2,243 to 3,361 s each on 4 vCPUs (AMD EPYC).", "r²SCAN relaxation of the glass in the DFT code, 6 runs (115 atoms): 124 to 427 s each on 16 vCPUs (AMD EPYC).", "levels of the glass in the DFT code, once with HSE06 and twice with dielectric-dependent PBE0, 6 runs (115 atoms): 169 to 324 s each on 16 vCPUs (AMD EPYC, Intel Xeon).", "melt and quench of the insulator on the channel with PET-MAD, 10 runs (289 atoms): 1,290 to 4,561 s each on 16 vCPUs (AMD EPYC).", "r²SCAN relaxation of the stack in the DFT code, 10 runs (385 atoms): 181 to 527 s each on 16 vCPUs (AMD EPYC, Intel Xeon)."]}